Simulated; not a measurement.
{"formula": "Sc5Ga3", "space_group": "P6_3/mcm", "property": "relaxed structure and ground state", "method": {"name": "r²SCAN+rVV10", "program": "dft", "in_general": "The crystal is relaxed with density functional theory in a plane-wave PAW code, using r²SCAN+rVV10, with spin. That is r²SCAN, a meta-GGA functional, with the nonlocal rVV10 term for dispersion forces. DFT starts from a learned potential's guess (PET-MAD or PET-OMat) where that lies near the starting structure, and from the starting structure too where the guess goes far. A few collinear magnetic orders are tried wherever a moment survives, and the relaxation keeps the starting symmetry unless such an order lowers it. All this is at 0 K, for perfectly ordered crystals, without zero-point energy, spin–orbit coupling or a Hubbard U."}, "values": {"volume_Å3_per_atom": 20.79, "density_g_per_cm3": 4.33, "formation_energy_eV_per_atom": -0.594, "cohesive_energy_eV_per_atom": 4.36, "band_gap_eV": 0.0, "magnetic_order": "none"}, "structure": {"cell": {"a": 8.058, "c": 5.916}, "sites": [["Sc", "4d", "1/3", "2/3", 0], ["Sc", "6g", 0.2439, 0, 0.25], ["Ga", "6g", 0.6021, 0, 0.25]], "relaxed_in": "r²SCAN+rVV10", "starting_structure": "a calculated one from the Materials Project", "before_relaxation": {"space_group": "P6_3/mcm", "cell": {"a": 8.092, "c": 5.948}, "sites": [["Sc", "4d", "1/3", "2/3", 0], ["Sc", "6g", 0.2447, 0, 0.25], ["Ga", "6g", 0.603, 0, 0.25]]}}, "notes_on_the_results": {"notes": ["Relaxed Sc₅Ga₃: space group P6_3/mcm, 16 atoms in the primitive cell, 20.79 Å³ per atom, 4.33 g/cm³", "Neighbours: Sc1 has 6 Ga at 2.88 Å and 8 Sc (2 at 2.96 and 6 at 3.44 Å). Sc2 has 5 Ga (2 at 2.80, 1 at 2.89 and 2 at 3.21 Å) and 10 Sc (2 at 3.40, 4 at 3.44 and 4 at 3.55 Å). Ga has 9 Sc at 2.80 to 3.21 Å. The shortest Ga–Ga distance is 3.38 Å.", "Formation energy: −0.594 eV per atom, from hcp Sc (space group P6_3/mmc, ferromagnetic in r²SCAN+rVV10, unlike the real metal; the moments lower it by about 40 meV per atom) and α-Ga (space group Cmce).", "Magnetism: no moments. No lower state came from starting with parallel or opposed spins. The first, coarse run had moments, which died in the relaxation.", "Band gap (r²SCAN+rVV10): none, so it is a metal. The density of states at the Fermi level, averaged over about 0.1 eV, is 1.07 per eV per atom."]}, "run_times": {"this_calculation": ["The learned potential PET-MAD, first guess at the structure, which DFT may not use (16 atoms): 12 s on 4 vCPUs (Intel Xeon).", "r²SCAN+rVV10 single point, 3 runs (16 atoms): from 14 s (150 k-points, light settings) to 19 s (36 k-points, spin-polarised) on 4 vCPUs, summing to 49 s.", "r²SCAN+rVV10 single point, 15 runs: from 8 s (16 atoms, 150 k-points, spin-polarised, light settings) to 2.5 min (32 atoms, 108 k-points, spin-polarised, light settings) on 16 vCPUs, summing to 10 min.", "r²SCAN+rVV10 relaxation, 2 runs (16 atoms, 150 k-points, spin-polarised, 6 steps): 28 to 45 s each on 16 vCPUs (AMD EPYC).", "r²SCAN+rVV10 single point with band energies (16 atoms, 175 k-points, bands at 78 k-points): 14 s on 16 vCPUs (Intel Xeon).", "Together these used 3.2 vCPU-hours."]}}